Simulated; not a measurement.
{"title": "H* + H* → H₂(g), at neighbouring atoms of two dimers in one row (Ge–H and Ge–H) on Si₀.₅Ge₀.₅(001)-2×1, strained to the lattice of Si (−2.0%)", "sort": "recombinative desorption", "process": "epitaxy on Si₀.₅Ge₀.₅ from the vapour, or its doping, pretreatment or contamination", "equation": "H* + H* → H₂(g)", "surface": "Si₀.₅Ge₀.₅(001)-2×1, strained to the lattice of Si (−2.0%): rows of dimers, eight to a cell. It is clean but for the reacting site. The site is neighbouring atoms of two dimers in one row (Ge and Ge), which each bear H. In the equation, * marks a group on the surface.", "series": [{"series": "recombinative desorption, as the crystal changes (reaction: H* + H* → H₂(g); face: (001)-2×1; cover of the other sites: none; strain: that of growth on Si; at neighbouring atoms of two dimers in one row (Ge–H and Ge–H))", "what_changes": "the crystal", "here": "Si₀.₅Ge₀.₅"}, {"series": "recombinative desorption, as the site's atoms change (reaction: H* + H* → H₂(g); crystal: Si₀.₅Ge₀.₅; face: (001)-2×1; cover of the other sites: none; site: neighbouring atoms of two dimers in one row; strain: that of growth on Si)", "what_changes": "the site's atoms", "here": "at neighbouring atoms of two dimers in one row (Ge–H and Ge–H)"}, {"series": "recombinative desorption, as the site changes (reaction: H* + H* → H₂(g); crystal: Si₀.₅Ge₀.₅; face: (001)-2×1; cover of the other sites: none; site's atoms: Ge and Ge; strain: that of growth on Si)", "what_changes": "the site", "here": "at neighbouring atoms of two dimers in one row (Ge–H and Ge–H)"}, {"series": "recombinative desorption, as the reaction changes (crystal: Si₀.₅Ge₀.₅; face: (001)-2×1; cover of the other sites: none; site: neighbouring atoms of two dimers in one row; site's atoms: Ge and Ge; strain: that of growth on Si)", "what_changes": "the reaction", "here": "H* + H* → H₂(g), at neighbouring atoms of two dimers in one row (Ge–H and Ge–H)"}, {"series": "recombinative desorption, as the cover of the other sites changes (reaction: H* + H* → H₂(g); crystal: Si₀.₅Ge₀.₅; face: (001)-2×1; strain: that of growth on Si; at neighbouring atoms of two dimers in one row (Ge–H and Ge–H))", "what_changes": "the cover of the other sites", "here": "none"}], "method": {"slab": "The slab has 7 atomic layers, and was built, before its strain, at the weighted mean of the r²SCAN+rVV10 lattice constants of Si and Ge. Its atoms are in one fixed random arrangement, apart from the site's, and other arrangements would give other values. Its lowest two layers are held, as is the underside's ending of H. The top's reconstruction and cover were chosen, and weren't tested against others. For this record DFT relaxed all but the 64 held atoms of the slab's 146 (Ge₅₈Si₅₄H₃₄), in a periodic cell of 15.37 by 15.37 Å at 90° (2.36 nm²) that is 25 Å high.", "dft": "Plane-wave PAW DFT in our DFT code, with a cutoff of 510 eV (around which the plane waves fade out), the single k-point (0.25, 0.25), Gaussian smearing of 0.02 eV and a dipole correction. Each gas is one molecule in a box, at the same cutoff. Structures were converged on r²SCAN+rVV10's own forces, to 0.03 eV/Å unless a doubt says otherwise, by our optimiser, in which a learned potential only chooses the next point. Each energy is then a single point with a search for lower electronic states, magnetic ones included. The values in HSE06-D3(BJ), rev-vdW-DF2 and RPBE are such single points on r²SCAN+rVV10's structures, and not those methods' own minima or saddles. RPBE has no dispersion term, so can put a state that dispersion binds, as it does a large adsorbed molecule, far too high.", "search": "Paths were searched with the potential PET-MAD (PET-MAD-S 1.6, learned from r²SCAN without spin), with D3(BJ) added. From 1 choice of reacting atoms it relaxed 97 poses with the bonds half made, tried to climb from 3 of them to saddles, and drove the bonds from 10 other starts, and found 13 paths, repeats included. 2 of the lowest paths were then tried in DFT. The record gives one that runs downhill from the gas if there is one, and otherwise the lowest, preferring those without side reactions. Each saddle has a negative curvature in DFT, and was followed down on both sides. A lower path, or another reaction altogether, may exist.", "zero_point_terms": "They are harmonic, from the vibrations of 9 atoms at and around the reacting bonds, with all the others held. Each is for r²SCAN+rVV10's own states, and needn't suit a method whose value is between others."}, "known_errors": ["This sort of step missed our check against measurements. Against 6 measured barriers to the desorption of H₂ from Si, Ge and diamond, and of HCl and HBr from Ge, with zero-point terms added and the lowest of our mechanisms for each, r²SCAN+rVV10 was off by 0.33 eV on average (15% of their mean size), and too high in 4. On the same structures the error was 0.34 eV (15%) in HSE06-D3(BJ), 0.43 eV (19%) in rev-vdW-DF2, 0.49 eV (21%) in RPBE. Of 8 differences over 0.3 eV between those cases, r²SCAN+rVV10 had the right sign in 8, and was off by 0.63 eV (39%) on average. Most of the references rest on desorption peaks with an assumed prefactor, and are uncertain by about 15%. The largest misses, on diamond, are each for one mechanism. ", "In 94 random steps of this kind, a second search with two to four times the tries found a path more than 0.1 eV lower, or one with no barrier, in 6, where barriers averaged 1.0 eV. Six slower ones hadn't ended, and neither search can find a mechanism that wasn't among its routes.", "On our structures, mostly of non-metals, VASP's single points repeated 133 of r²SCAN+rVV10's barriers to 0.008 eV on average (1% of their mean size), and 159 reaction energies to 0.012 eV (1%). A finer k-mesh moved such values by under 0.01 eV on average (under 1%), and by 0.17 eV at most.", "Energies are electronic ones, extrapolated to no smearing, with no zero-point, thermal or entropy terms and no spin–orbit coupling. They hold for this slab and coverage, and the slab's size wasn't varied for this case."], "doubts": ["Some of these results are doubtful; see the notes after them."], "reacting_bonds": {"site_and_mechanism": "the two groups join and leave", "bonds_to_form": ["H145–H146"], "bonds_to_break": ["Ge11–H145", "Ge15–H146"]}, "outcome": "One saddle was found on the path.", "values": [{"quantity": "barrier", "definition": "The energy of the saddle less that of the surface before the step.", "eV": {"r²SCAN+rVV10": 1.42, "HSE06-D3(BJ)": 1.49, "rev-vdW-DF2": 1.19, "RPBE": 1.21}, "agreement": "The slab's 3 methods with dispersion span 0.30 eV, or 21% of r²SCAN+rVV10's value.", "zero_point_term_to_add_eV": {"r²SCAN+rVV10": -0.11}}, {"quantity": "reverse barrier", "definition": "The energy of the saddle less that of the path's end.", "eV": {"r²SCAN+rVV10": 0.49, "HSE06-D3(BJ)": 0.64, "rev-vdW-DF2": 0.61, "RPBE": 0.71}, "agreement": "The slab's 3 methods with dispersion span 0.15 eV, or 31% of r²SCAN+rVV10's value.", "zero_point_term_to_add_eV": {"r²SCAN+rVV10": -0.04}}, {"quantity": "reaction energy", "definition": "The energy of the products apart less that of the surface before the step. It's negative where the step releases energy. The surface after is the lowest of 3 relaxed forms.", "eV": {"r²SCAN+rVV10": 1.0, "HSE06-D3(BJ)": 0.95, "rev-vdW-DF2": 0.64, "RPBE": 0.47}, "agreement": "The slab's 3 methods with dispersion agree on the sign, and span 0.36 eV, or 36% of r²SCAN+rVV10's value. RPBE, without dispersion, has the same sign as r²SCAN+rVV10.", "zero_point_term_to_add_eV": {"r²SCAN+rVV10": -0.14}}, {"quantity": "reaction energy before anything leaves", "definition": "The energy of the path's end less that of the surface before the step.", "eV": {"r²SCAN+rVV10": 0.92, "HSE06-D3(BJ)": 0.84, "rev-vdW-DF2": 0.58, "RPBE": 0.5}, "agreement": "The slab's 3 methods with dispersion agree on the sign, and span 0.34 eV, or 37% of r²SCAN+rVV10's value. RPBE, without dispersion, has the same sign as r²SCAN+rVV10.", "zero_point_term_to_add_eV": {"r²SCAN+rVV10": -0.08}}, {"quantity": "desorption energy of what leaves", "definition": "The energy of the products apart less that of the path's end. It includes the surface's relaxation afterwards, and no barrier to it was searched for.", "eV": {"r²SCAN+rVV10": 0.07, "HSE06-D3(BJ)": 0.11, "rev-vdW-DF2": 0.07, "RPBE": -0.03}, "agreement": "The slab's 3 methods with dispersion agree on the sign, and span 0.04 eV.", "zero_point_term_to_add_eV": {"r²SCAN+rVV10": -0.06}}], "rate_constants": {"about": "log₁₀ of rates in s⁻¹ over one saddle at one site, by harmonic transition-state theory. Each takes its method's energies, and r²SCAN+rVV10's quantum vibrations of the atoms that the zero-point terms cover, with those under 50 cm⁻¹ raised to that. The spread is that of the methods with dispersion. It isn't the whole error, since tunnelling, other paths, anharmonic motion and the other atoms' entropy are left out. None is given where a barrier is too low for the theory, or from a molecule that the method binds by under 3kT. They haven't been checked against measurements, and aren't rates of growth or etching.", "tables": [{"of": "From the surface before the step over the saddle.", "rates": [{"celsius": 400, "log10_per_second": {"r²SCAN+rVV10": 3.3, "HSE06-D3(BJ)": 2.8, "rev-vdW-DF2": 5.0, "RPBE": 4.8}, "spread_in_decades": 2.2}, {"celsius": 600, "log10_per_second": {"r²SCAN+rVV10": 5.6, "HSE06-D3(BJ)": 5.2, "rev-vdW-DF2": 6.9, "RPBE": 6.7}, "spread_in_decades": 1.7}, {"celsius": 800, "log10_per_second": {"r²SCAN+rVV10": 7.0, "HSE06-D3(BJ)": 6.7, "rev-vdW-DF2": 8.1, "RPBE": 8.0}, "spread_in_decades": 1.4}, {"celsius": 1000, "log10_per_second": {"r²SCAN+rVV10": 8.0, "HSE06-D3(BJ)": 7.7, "rev-vdW-DF2": 8.9, "RPBE": 8.8}, "spread_in_decades": 1.2}]}]}, "notes": ["Some of this surface's bare mixed dimers have Si up, as a row's tilts were started alternating. ", "HSE06-D3(BJ)'s values are less sure, since the program warned of the surface before the step, the saddle, the path's end and the surface after the step (dispersion reference change)."], "states": {"about": "All of these are r²SCAN+rVV10's, unless a key names another method. An atom's number is its place in the cell, and a bonded neighbour is any atom within about 1.3 times the sum of the covalent radii, which at a saddle can be a mere contact. Energies count from the surface before the step, with any arriving gas far away. An imaginary wavenumber is from DFT's curvature along a direction that the optimiser's model gave, so its size is a lower limit. Stiff vibrations are the harmonic ones above 1300 cm⁻¹, of the atoms around the reacting bonds alone. Bader's charges are left out where their basins were doubtful, and on a slab with covalent bonds between like atoms, where their signs can mislead. Löwdin's are on another scale, and are too positive by the electrons that their orbitals miss, as their mean shows. A slab's gap and edges are those of the whole thin slab at its k-points, surface states and underside included, so they aren't the material's own. Those points omit Γ, so they can overstate even the slab's gap, and serve only to compare states. Where a molecule has no bound empty level, its LUMO is a state of its box. The dipole is the whole cell's, and is positive where its positive end is on top.", "in_order": [{"state": "the surface before the step", "is": "a minimum", "energy_eV": 0.0, "lengths_Å": {"H145–H146": 3.81, "Ge11–H145": 1.54, "Ge15–H146": 1.53}, "stiff_vibrations_per_cm": [2038, 2082], "bonded_neighbours_Å": {"Ge11": "H145 1.54, Si27 2.38, Ge23 2.43, Ge12 2.57", "Ge15": "H146 1.53, Si31 2.37, Si27 2.38, Ge16 2.48", "H145": "Ge11 1.54", "H146": "Ge15 1.53"}, "loewdin_charges_e": {"Ge11": 0.04, "Ge15": 0.06, "H145": -0.02, "H146": 0.0, "mean of all atoms": 0.03}, "gap_eV": {"r²SCAN+rVV10": 0.78, "HSE06-D3(BJ)": 1.15}, "band_edges_from_the_vacuum_eV": {"r²SCAN+rVV10": {"highest_filled": -5.21, "lowest_empty": -4.43}, "HSE06-D3(BJ)": {"highest_filled": -5.35, "lowest_empty": -4.2}}, "dipole_e_Å": -0.17}, {"state": "the path's start", "is": "a minimum", "energy_eV": 0.0, "lengths_Å": {"H145–H146": 3.82, "Ge11–H145": 1.54, "Ge15–H146": 1.53}}, {"state": "the saddle", "is": "a saddle", "energy_eV": 1.42, "lengths_Å": {"H145–H146": 1.04, "Ge11–H145": 1.81, "Ge15–H146": 1.83}, "angles_deg": {"Ge11–H145–H146": 129, "Ge15–H146–H145": 136}, "imaginary_wavenumber_per_cm": 917, "bonded_neighbours_Å": {"Ge11": "H145 1.81, Si27 2.37, Ge23 2.48, Ge12 2.57", "Ge15": "H146 1.83, Si27 2.38, Si31 2.43, Ge16 2.48", "H145": "Ge11 1.81", "H146": "Ge15 1.83"}, "loewdin_charges_e": {"Ge11": 0.08, "Ge15": -0.06, "H145": -0.01, "H146": 0.05, "mean of all atoms": 0.03}, "gap_eV": {"r²SCAN+rVV10": 0.79, "HSE06-D3(BJ)": 1.17}, "dipole_e_Å": -0.16}, {"state": "the path's end", "is": "a minimum", "energy_eV": 0.92, "lengths_Å": {"H145–H146": 0.75, "Ge11–H145": 2.86, "Ge15–H146": 3.5}, "stiff_vibrations_per_cm": [4335], "bonded_neighbours_Å": {"Ge11": "Si27 2.38, Ge23 2.41, Ge12 2.52", "Ge15": "Si27 2.46, Si31 2.46, Ge16 2.50", "H145": "H146 0.75", "H146": "H145 0.75"}, "loewdin_charges_e": {"Ge11": 0.2, "Ge15": -0.16, "H145": 0.05, "H146": 0.04, "mean of all atoms": 0.03}, "gap_eV": {"r²SCAN+rVV10": 0.79, "HSE06-D3(BJ)": 1.18}, "dipole_e_Å": -0.16}, {"state": "the surface after the step", "is": "a minimum", "bonded_neighbours_Å": {"Ge11": "Si27 2.38, Ge23 2.41, Ge12 2.51", "Ge15": "Si31 2.46, Si27 2.46, Ge16 2.50"}, "loewdin_charges_e": {"Ge11": 0.2, "Ge15": -0.15, "mean of all atoms": 0.03}, "gap_eV": {"r²SCAN+rVV10": 0.78, "HSE06-D3(BJ)": 1.16}, "band_edges_from_the_vacuum_eV": {"r²SCAN+rVV10": {"highest_filled": -5.22, "lowest_empty": -4.44}, "HSE06-D3(BJ)": {"highest_filled": -5.36, "lowest_empty": -4.19}}, "dipole_e_Å": -0.19}, {"state": "the leaving gas", "is": "a molecule of H₂", "lengths_Å": {"H145–H146": 0.74}, "stiff_vibrations_per_cm": [4430], "bonded_neighbours_Å": {"H145": "H146 0.74", "H146": "H145 0.74"}, "loewdin_charges_e": {"H145": 0.04, "H146": 0.04, "mean of all atoms": 0.04}, "homo_lumo_gap_eV": {"r²SCAN+rVV10": 10.91, "HSE06-D3(BJ)": 11.49}}]}, "structures": {"about": "Positions in Å of the reacting groups and the atoms that hold them, with the vacuum along +z. The slab is periodic in its plane, so two bonded atoms may be printed a cell apart. The minima and saddles are r²SCAN+rVV10's.", "the path's start": "Ge11 8.46 7.74 15.41; Ge12 11.00 7.72 15.82; Ge15 8.37 11.56 15.25; Ge16 10.81 11.53 14.82; Ge23 7.83 5.72 14.21; Si27 7.81 9.58 14.06; Si31 7.79 13.47 13.97; H145 7.72 7.81 16.76; H146 8.02 11.62 16.74", "the saddle": "Ge11 8.55 7.89 15.28; Ge12 11.06 7.77 15.82; Ge15 8.31 11.39 15.38; Ge16 10.72 11.50 14.81; Ge23 7.79 5.74 14.31; Si27 7.86 9.64 13.84; Si31 7.77 13.39 14.10; H145 8.03 9.01 16.60; H146 8.02 10.06 16.60", "the path's end": "Ge11 8.69 7.72 14.95; Ge12 11.06 7.76 15.79; Ge15 8.23 11.53 15.70; Ge16 10.59 11.55 14.86; Ge23 7.78 5.62 14.21; Si27 7.84 9.75 14.05; Si31 7.83 13.32 14.06; H145 7.39 7.84 17.49; H146 7.44 8.58 17.39"}, "notes_on_the_results": {"doubts": ["A further relaxation, which began with an unpaired electron on each lone dangling bond, lowered the surface before the step by 0.38 eV in r²SCAN+rVV10, and the values use that form. The way to it wasn't calculated, and any other state with two such bonds may be too high by about as much."]}, "run_times": ["relaxations with the learned potential PET-MAD and D3(BJ) (146 atoms): 69 s on 8 vCPUs (AMD EPYC).", "r²SCAN+rVV10 relaxation in our DFT code, with the learned potential PET-MAD choosing the steps, 9 runs (144 to 148 atoms): 101 to 1,846 s each on 16 vCPUs (AMD EPYC, Intel Xeon).", "r²SCAN+rVV10 single point in our DFT code, with a search for lower electronic states, 11 runs (144 to 146 atoms): 205 to 550 s each on 16 vCPUs (AMD EPYC).", "search for the step's paths with the learned potential PET-MAD and D3(BJ) (146 atoms): 637 s on 16 vCPUs (Intel Xeon).", "r²SCAN+rVV10 search for saddles and their ends in our DFT code, with the learned potential PET-MAD choosing the steps (146 atoms): 2,725 s on 16 vCPUs (AMD EPYC).", "r²SCAN+rVV10 relaxation of a molecule in our DFT code, with the learned potential PET-MAD choosing the steps (2 atoms): 20 s on 8 vCPUs (Intel Xeon).", "r²SCAN+rVV10 single point of a molecule in our DFT code, with a search for lower electronic states (2 atoms): 28 s on 8 vCPUs (Intel Xeon).", "rev-vdW-DF2 single point of a molecule in our DFT code, with a search for lower electronic states (2 atoms): 8 s on 8 vCPUs (AMD EPYC).", "RPBE single point of a molecule in our DFT code, with a search for lower electronic states (2 atoms): 5 s on 8 vCPUs (AMD EPYC).", "HSE06-D3(BJ) single point of a molecule in our DFT code, with a search for lower electronic states (2 atoms): 9 s on 8 vCPUs (AMD EPYC).", "rev-vdW-DF2 single point in our DFT code, with a search for lower electronic states (146 atoms): 109 s on 16 vCPUs (AMD EPYC).", "RPBE single point in our DFT code, with a search for lower electronic states (146 atoms): 85 s on 16 vCPUs (AMD EPYC).", "HSE06-D3(BJ) single point in our DFT code, with a search for lower electronic states (146 atoms): 1,278 s on 16 vCPUs (AMD EPYC).", "rev-vdW-DF2 single points on 3 structures in our DFT code, with a search for lower electronic states (146 atoms): 462 s on 16 vCPUs (AMD EPYC).", "RPBE single points on 3 structures in our DFT code, with a search for lower electronic states (146 atoms): 278 s on 16 vCPUs (AMD EPYC).", "HSE06-D3(BJ) single points on 3 structures in our DFT code, with a search for lower electronic states (146 atoms): 2,573 s on 16 vCPUs (AMD EPYC).", "r²SCAN+rVV10 force constants by finite differences in our DFT code, 4 runs (144 to 146 atoms): 1,008 to 2,753 s each on 16 vCPUs (AMD EPYC, Intel Xeon).", "r²SCAN+rVV10 force constants by finite differences in our DFT code (2 atoms): 19 s on 8 vCPUs (AMD EPYC)."]}